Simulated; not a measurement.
{"title": "Dissociative adsorption, on bare Ru(0001): MoO₂Cl₂ dissociates at its bond to O", "sort": "dissociative adsorption", "process": "Steps of this sort occur in chemical vapour and atomic layer deposition. These molecules and this surface are one of many combinations that were calculated for comparison, and need not be a working process.", "equation": "MoO₂Cl₂ → MoOCl₂* + O*", "notation": "A star marks what is bound to the surface.", "surface": "bare Ru(0001)", "molecules": ["MoO₂Cl₂, dichlorodioxomolybdenum"], "series": [{"series": "on several surfaces: MoO₂Cl₂ dissociates at its bond to O", "what_changes": "the surface", "here": "bare Ru(0001)"}, {"series": "on bare Ru(0001): MoO₂Cl₂ dissociates at its bond to L", "what_changes": "which ligand L reacts", "here": "O"}], "method": {"slab": "The slab was cut from the bulk crystal, with 4 atomic layers. The lowest 2 are held at the bulk's places. The cell has r²SCAN+rVV10's own lattice constants. For this record DFT relaxed all but the 32 held atoms of the slab's 64 (Ru₆₄), in a periodic cell of 10.79 by 10.79 Å at 120° (1.01 nm²) that is 22.5 Å high.", "dft": "Plane-wave PAW DFT in our DFT code, with a cutoff of 540 eV (around which the plane waves fade out), a 3×3 mesh of k-points shifted from Γ by 0.5 and 0.5 of a step, Gaussian smearing of 0.2 eV and a dipole correction. Each gas is one molecule in a box, at the same cutoff. Structures were converged on r²SCAN+rVV10's own forces, to 0.03 eV/Å unless a doubt says otherwise, by our optimiser, in which a learned potential only chooses the next point. Each energy is then a single point with a search for lower electronic states, magnetic ones included. The values in rev-vdW-DF2 and RPBE are such single points on r²SCAN+rVV10's structures, and not those methods' own minima or saddles. RPBE has no dispersion term, so can put a state that dispersion binds, as it does a large adsorbed molecule, far too high.", "search": "Paths were searched with the potential PET-MAD (PET-MAD-S 1.6, learned from r²SCAN without spin), with D3(BJ) added. From 8 choices of reacting atoms it relaxed 224 poses with the bonds half made, tried to climb from 32 of them to saddles, and drove the bonds from 20 other starts, and found 17 paths, repeats included. The choices were of these sorts: over one Ru atom; with the molecule's Mo brought to a Ru atom bonded to nine Ru, and its O to a Ru atom bonded to nine Ru; with only the ligand brought to a Ru atom bonded to nine Ru. A second learned potential made 167 further searches for saddles and relaxed 200 poses of the adsorbed gas. 7 of the lowest paths were then tried in DFT. The record gives one that runs downhill from the gas if there is one, and otherwise the lowest, preferring those without side reactions. Each saddle has a negative curvature in DFT, and was followed down on both sides. A lower path, or another reaction altogether, may exist. Any barrier between the gas and the path's start wasn't searched for in DFT.", "zero_point_terms": "They are harmonic, from the vibrations of 6 atoms at and around the reacting bonds, with all the others held. Each is for r²SCAN+rVV10's own states, and needn't suit a method whose value is between others.", "warnings": "The optimiser's points go through the program's interface for dynamics, which can warn of a trajectory's energy whenever the search jumps to an unrelated structure. A real change of electronic state at a given structure shows against its single point, and is then listed as a doubt."}, "known_errors": ["This sort of step missed our check against measurements. Against 10 barriers from the gas to the dissociation of H₂, CH₄ and NH₃ on elemental metals, derived from experiments, r²SCAN+rVV10 was off by 0.34 eV on average (55% of their mean size), and too low in 9. Of 24 differences over 0.3 eV between those cases, r²SCAN+rVV10 had the right sign in 24, and was off by 0.26 eV (35%) on average. Most of the references are for a rigid face, where ours relaxes. That of H₂ on Ru is on the way in from the gas, where ours is a later saddle. No precursor was checked.", "In 97 random steps of this kind, searched with one potential, a second search with twice the tries found a path more than 0.1 eV lower, or one with no barrier, in 16, where barriers averaged 0.9 eV. Three slower ones hadn't ended, and neither search can find a mechanism that wasn't among its routes.", "On our structures, mostly of non-metals, VASP's single points repeated 133 of r²SCAN+rVV10's barriers to 0.008 eV on average (1% of their mean size), and 159 reaction energies to 0.012 eV (1%). A finer k-mesh moved such values by under 0.01 eV on average (under 1%), and by 0.17 eV at most.", "Energies are electronic ones, extrapolated to no smearing, with no zero-point, thermal or entropy terms and no spin–orbit coupling. They hold for this slab and coverage, and the slab's size wasn't varied for this case."], "doubts": ["Some of these results are doubtful; see the notes after them."], "reacting_bonds": {"site_and_mechanism": "over one Ru atom", "bonds_to_break": ["Mo65–O67"], "pairs_that_the_search_drew_together": ["Mo65–Ru55", "O67–Ru55"]}, "outcome": "One saddle was found on the path.", "values": [{"quantity": "barrier, for a later part of the step", "definition": "The energy of the saddle less that of the adsorbed complex. The path itself starts 0.45 eV above the latter, and no barrier between those two was calculated.", "eV": {"r²SCAN+rVV10": 0.62, "rev-vdW-DF2": 0.6, "RPBE": 0.4}, "agreement": "The slab's 2 methods with dispersion span 0.02 eV, or 3% of r²SCAN+rVV10's value.", "zero_point_term_to_add_eV": {"r²SCAN+rVV10": -0.01}}, {"quantity": "saddle's energy from the gas, for a later part of the step", "definition": "The energy of the saddle less that of the reactants apart. It's negative where the saddle lies below the gas's level.", "eV": {"r²SCAN+rVV10": -3.07, "rev-vdW-DF2": -2.53, "RPBE": -0.73}, "agreement": "The slab's 2 methods with dispersion agree on the sign, and span 0.54 eV, or 18% of r²SCAN+rVV10's value. RPBE, without dispersion, has the same sign as r²SCAN+rVV10.", "zero_point_term_to_add_eV": {"r²SCAN+rVV10": -0.01}}, {"quantity": "reverse barrier, for a part of the step, with further reactions", "definition": "The energy of the saddle less that of the path's end. It isn't that of the equation as written, since other bonds have changed too (in the path's end, Ru50–Mo65, Ru53–Cl68, Ru54–Mo65, Ru57–Cl68 and Ru58–Cl68 formed, and Mo65–Cl68 parted).", "eV": {"r²SCAN+rVV10": 0.63, "rev-vdW-DF2": 0.6, "RPBE": 0.55}, "agreement": "The slab's 2 methods with dispersion span 0.03 eV, or 5% of r²SCAN+rVV10's value.", "zero_point_term_to_add_eV": {"r²SCAN+rVV10": -0.01}}, {"quantity": "adsorption energy", "definition": "The energy of the adsorbed complex less that of the reactants apart. It's negative where the gas binds, before it reacts. Only places near the reacting sites were searched.", "eV": {"r²SCAN+rVV10": -3.69, "rev-vdW-DF2": -3.12, "RPBE": -1.13}, "agreement": "The slab's 2 methods with dispersion agree on the sign, and span 0.57 eV, or 15% of r²SCAN+rVV10's value. RPBE, without dispersion, has the same sign as r²SCAN+rVV10.", "zero_point_term_to_add_eV": {"r²SCAN+rVV10": 0.0}}, {"quantity": "reaction energy, with further reactions", "definition": "The energy of the path's end less that of the reactants apart. It's negative where the step releases energy. The product is the minimum in which this path ends, and may not be the lowest. It isn't that of the equation as written, since other bonds have changed too (in the path's end, Ru50–Mo65, Ru53–Cl68, Ru54–Mo65, Ru57–Cl68 and Ru58–Cl68 formed, and Mo65–Cl68 parted).", "eV": {"r²SCAN+rVV10": -3.71, "rev-vdW-DF2": -3.12, "RPBE": -1.29}, "agreement": "The slab's 2 methods with dispersion agree on the sign, and span 0.59 eV, or 16% of r²SCAN+rVV10's value. RPBE, without dispersion, has the same sign as r²SCAN+rVV10.", "zero_point_term_to_add_eV": {"r²SCAN+rVV10": 0.01}}, {"quantity": "reaction energy to the lowest product found", "definition": "The same equation's energy, to the lowest product of a separate search over sites and conformers, which a learned potential proposed and DFT relaxed. No path to that product was calculated. This case's series take this value. Its route or site, before it relaxed: over one Ru atom. In it Mo65 is bonded to O66, Cl68, Ru60, Cl69, Ru57 and Ru56; O67 is bonded to Ru55, Ru54 and Ru50.", "eV": {"r²SCAN+rVV10": -3.5, "rev-vdW-DF2": -2.93, "RPBE": -1.23}, "agreement": "The slab's 2 methods with dispersion agree on the sign, and span 0.57 eV, or 16% of r²SCAN+rVV10's value. RPBE, without dispersion, has the same sign as r²SCAN+rVV10."}], "notes": ["The first search's path had its top at -3.08 eV from the reactants apart in r²SCAN+rVV10, and a saddle at which none of the step's bonds was clearly changing. So the search was repeated from another seed. That gave a path whose saddles and end reach -3.06 eV, and whose last energy, with any further reactions, is -3.70 eV. It was less sound or not clearly better, so this record gives the first. The first's last energy is -3.71 eV.", "No rate is given, since the barrier or the vibrations that were calculated don't support one."], "states": {"about": "All of these are r²SCAN+rVV10's, unless a key names another method. An atom's number is its place in the cell, and a bonded neighbour is any atom within about 1.3 times the sum of the covalent radii, which at a saddle can be a mere contact. Energies count from the surface before the step, with any arriving gas far away. An imaginary wavenumber is from DFT's curvature along a direction that the optimiser's model gave, so its size is a lower limit. Where a molecule has no bound empty level, its LUMO is a state of its box. A d band's centre is taken from 10 eV below the Fermi level to 5 eV above. The dipole is the whole cell's, and is positive where its positive end is on top.", "in_order": [{"state": "the surface before the step", "is": "a minimum", "bonded_neighbours_Å": {"Ru55": "9 Ru at 2.57 to 2.70"}, "bader_charges_e": {"Ru55": -0.06}, "work_function_eV": 5.15, "d_band_centres_from_the_fermi_level_eV": {"Ru55": -1.65}, "dipole_e_Å": 0.02}, {"state": "the arriving gas", "is": "a molecule of MoO₂Cl₂", "lengths_Å": {"Mo65–O67": 1.68}, "bonded_neighbours_Å": {"Mo65": "O66 1.68, O67 1.68, Cl69 2.25, Cl68 2.25", "O67": "Mo65 1.68"}, "bader_charges_e": {"Mo65": 2.46, "O67": -0.75}, "homo_lumo_gap_eV": {"r²SCAN+rVV10": 4.18}}, {"state": "the adsorbed complex", "is": "a minimum off the path, the lowest that was found with the gas whole, which may lie at another site", "energy_eV": -3.69, "lengths_Å": {"Mo65–O67": 1.79, "Mo65–Ru59": 2.44, "Mo65–Ru55": 2.7}, "bonded_neighbours_Å": {"Ru55": "O66 2.07, 9 Ru at 2.61 to 2.81, Mo65 2.70", "Ru59": "Mo65 2.44, 9 Ru at 2.50 to 2.75", "Mo65": "O67 1.79, O66 1.79, Ru59 2.44, Ru55 2.70, Ru54 2.71, Cl68 2.69, Cl69 2.70", "O67": "Mo65 1.79, Ru54 2.08"}, "bader_charges_e": {"Ru55": 0.17, "Ru59": -0.04, "Mo65": 1.74, "O67": -0.91, "sum over the atoms from the gas": -1.19}, "work_function_eV": 4.98, "dipole_e_Å": 0.09, "other_bonds_since_the_reactants": "Ru54–Mo65, Ru54–O67, Ru55–O66, Ru58–Cl69, Ru59–Mo65, Ru60–Cl68, Ru63–Cl69 and Ru64–Cl68 formed"}, {"state": "the path's start", "is": "a minimum", "energy_eV": -3.24, "lengths_Å": {"Mo65–O67": 2.17, "Mo65–Ru55": 2.42, "O67–Ru55": 2.03}, "other_bonds_since_the_reactants": "Ru50–Mo65, Ru50–O66, Ru51–O67, Ru54–Mo65, Ru54–Cl68 and Ru56–O67 formed"}, {"state": "the saddle", "is": "a saddle", "energy_eV": -3.07, "lengths_Å": {"Mo65–O67": 3.04, "Mo65–Ru55": 2.44, "O67–Ru55": 2.03}, "imaginary_wavenumber_per_cm": 55, "bonded_neighbours_Å": {"Ru55": "O67 2.03, Mo65 2.44, 9 Ru at 2.63 to 2.85", "Mo65": "O66 1.76, Cl69 2.28, Cl68 2.54, Ru55 2.44, Ru54 2.48, Ru50 2.86", "O67": "Ru56 1.97, Ru51 1.97, Ru55 2.03"}, "bader_charges_e": {"Ru55": 0.11, "Mo65": 1.61, "O67": -0.91, "sum over the atoms from the gas": -1.23}, "work_function_eV": 5.28, "dipole_e_Å": -0.07, "other_bonds_since_the_reactants": "Ru50–Mo65, Ru50–O66, Ru51–O67, Ru53–Cl68, Ru54–Mo65, Ru54–Cl68, Ru56–O67 and Ru58–Cl68 formed"}, {"state": "the path's end", "is": "a minimum", "energy_eV": -3.71, "lengths_Å": {"Mo65–O67": 3.14, "Mo65–Ru55": 2.47, "O67–Ru55": 2.02}, "bonded_neighbours_Å": {"Ru55": "O67 2.02, Mo65 2.47, 9 Ru at 2.63 to 2.83", "Mo65": "O66 1.78, Cl69 2.27, Ru54 2.30, Ru55 2.47, Ru50 2.83", "O67": "Ru56 1.97, Ru51 1.98, Ru55 2.02"}, "bader_charges_e": {"Ru55": 0.09, "Mo65": 1.46, "O67": -0.9, "sum over the atoms from the gas": -1.38}, "work_function_eV": 5.33, "dipole_e_Å": -0.1, "other_bonds_since_the_reactants": "Ru50–Mo65, Ru50–O66, Ru51–O67, Ru53–Cl68, Ru54–Mo65, Ru56–O67, Ru57–Cl68 and Ru58–Cl68 formed, and Mo65–Cl68 parted"}]}, "structures": {"about": "Positions in Å of the reacting groups and the atoms that hold them, with the vacuum along +z. The slab is periodic in its plane, so two bonded atoms may be printed a cell apart. The minima and saddles are r²SCAN+rVV10's.", "the path's start": "Ru50 -0.06 3.06 12.34; Ru51 -1.38 5.44 12.35; Ru53 4.05 0.75 12.30; Ru54 2.75 3.12 12.47; Ru55 1.39 5.48 12.28; Ru56 0.00 7.77 12.36; Ru57 6.74 0.78 12.30; Ru58 5.42 3.12 12.30; Mo65 1.33 4.36 14.42; O66 -0.05 3.28 14.42; O67 0.07 5.99 13.73; Cl68 3.00 2.68 14.83; Cl69 2.13 5.74 16.07", "the saddle": "Ru50 -0.04 3.06 12.37; Ru51 -1.45 5.42 12.36; Ru53 4.04 0.75 12.30; Ru54 2.78 3.09 12.34; Ru55 1.39 5.47 12.44; Ru56 0.00 7.86 12.37; Ru57 6.74 0.75 12.30; Ru58 5.42 3.13 12.31; Mo65 1.75 4.04 14.38; O66 0.13 3.36 14.47; O67 -0.12 6.28 13.53; Cl68 3.76 2.49 14.51; Cl69 2.64 5.36 16.02", "the path's end": "Ru50 -0.04 3.06 12.35; Ru51 -1.46 5.42 12.37; Ru53 4.05 0.78 12.32; Ru54 2.75 3.08 12.36; Ru55 1.37 5.51 12.44; Ru56 -0.01 7.82 12.34; Ru57 6.73 0.76 12.32; Ru58 5.40 3.11 12.32; Mo65 1.82 3.93 14.29; O66 0.22 3.16 14.41; O67 -0.13 6.28 13.56; Cl68 5.43 1.56 14.24; Cl69 3.27 4.55 15.93"}, "notes_on_the_results": {"doubts": ["The path's start lies 0.45 eV above the adsorbed complex. No path up to it was converged, so a higher saddle may lie there. Or a much easier way may start from that complex.", "At the path's start Mo65–O67 lengthened by over a fifth already. No saddle was located for that, and one may lie higher.", "By the path's end, Ru50–Mo65, Ru53–Cl68, Ru54–Mo65, Ru57–Cl68 and Ru58–Cl68 formed, and Mo65–Cl68 parted too. The equation doesn't show that, and the energies include it.", "At the saddle none of the step's own bonds is clearly forming or breaking: each is either well beyond a bond's length or little changed by the unstable mode, in which Cl68 moves most. So it's either a very loose saddle or that of another motion on the way, such as a group's turning. Values that rest on it are this path's, and a better path may lie lower."]}, "run_times": ["search for the step's paths with the learned potential PET-MAD and D3(BJ), 2 runs (69 atoms): 1,749 to 2,732 s each on 16 vCPUs (AMD EPYC).", "first guesses at the step's saddles with the learned potential PET-MAD and D3(BJ), 2 runs (69 atoms): 204 to 388 s each on 16 vCPUs (AMD EPYC, Intel Xeon).", "searches for saddles and their ends with a learned potential, and not DFT, 6 runs (69 atoms): 13 to 131 s each on one shared H100.", "turning groups about their bonds, with no energies, 2 runs: 2 s each on 4 vCPUs (AMD EPYC, Intel Xeon).", "relaxations with a learned potential, and not DFT, 3 runs (69 atoms): 18 to 53 s each on one shared H100.", "checks of the proposed structures with the learned potential PET-MAD and D3(BJ), 3 runs (69 atoms): 32 to 93 s each on 8 vCPUs (Intel Xeon).", "r²SCAN+rVV10 relaxation in our DFT code, with the learned potential PET-MAD choosing the steps, 12 runs (64 to 69 atoms): 93 to 1,053 s each on 16 vCPUs (AMD EPYC, Intel Xeon).", "r²SCAN+rVV10 single point in our DFT code, with a search for lower electronic states, 18 runs (64 to 69 atoms): 446 to 1,202 s each on 16 vCPUs (AMD EPYC, Intel Xeon).", "r²SCAN+rVV10 relaxation of a molecule in our DFT code, with the learned potential PET-MAD choosing the steps (5 atoms): 17 s on 8 vCPUs (AMD EPYC).", "r²SCAN+rVV10 single point of a molecule in our DFT code, with a search for lower electronic states (5 atoms): 25 s on 8 vCPUs (AMD EPYC).", "r²SCAN+rVV10 search for saddles and their ends in our DFT code, with the learned potential PET-MAD choosing the steps, 2 runs (69 atoms): 4,096 to 20,205 s each on 16 vCPUs (AMD EPYC, Intel Xeon).", "search for the lowest product with the learned potential PET-MAD and D3(BJ) (69 atoms): 221 s on 16 vCPUs (Intel Xeon).", "rev-vdW-DF2 single point in our DFT code, with a search for lower electronic states, 3 runs (64 to 69 atoms): 214 to 462 s each on 16 vCPUs (AMD EPYC, Intel Xeon).", "RPBE single point in our DFT code, with a search for lower electronic states, 3 runs (64 to 69 atoms): 291 to 490 s each on 16 vCPUs (AMD EPYC, Intel Xeon).", "rev-vdW-DF2 single point of a molecule in our DFT code, with a search for lower electronic states (5 atoms): 18 s on 8 vCPUs (AMD EPYC).", "RPBE single point of a molecule in our DFT code, with a search for lower electronic states (5 atoms): 9 s on 8 vCPUs (AMD EPYC).", "rev-vdW-DF2 single points on 3 structures in our DFT code, with a search for lower electronic states, 2 runs (69 atoms): 1,150 to 1,253 s each on 16 vCPUs (AMD EPYC).", "RPBE single points on 3 structures in our DFT code, with a search for lower electronic states, 2 runs (69 atoms): 1,041 to 2,115 s each on 16 vCPUs (AMD EPYC, Intel Xeon).", "r²SCAN+rVV10 force constants by finite differences in our DFT code, 8 runs (64 to 69 atoms): 176 to 1,486 s each on 16 vCPUs (AMD EPYC).", "r²SCAN+rVV10 force constants by finite differences in our DFT code (5 atoms): 70 s on 8 vCPUs (AMD EPYC)."]}